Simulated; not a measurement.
{"formula": "Ni3Rh2", "space_group": "I4/mmm", "property": "Bader charges", "method": {"name": "r²SCAN, with Bader's analysis of the density", "program": "our DFT code", "known_error": "In our tests on over 100 crystals, our DFT code's and VASP's mean charges of an element differed by 0.01 e in the median, and by about 0.3 e at most, in perchlorates, where our DFT code's match a calculation with all the electrons."}, "notes": ["Sites are numbered by element in the order of the structure's list, and are given only where an element's atoms differ by 0.05 e or more.", "A Bader charge is not an oxidation state: in a salt it's usually smaller, and in an alloy it also counts how the atoms share the space.", "Our own script averages the atoms' charges, and gives any maximum of the density on a bond between two like atoms of a non-metal or metalloid to those atoms.", "Electrons between the atoms, as in an electride, count as an atom's unless the density has a maximum there.", "The remaining notes are on the crystal's structure and ground state.", "r²SCAN can give a metal moments that are too large, or that the real one lacks, and can choose the wrong order."], "caution": "The crystal's structure or ground state is in some doubt; see the notes after the results.", "structure": {"cell": {"a": 2.598, "c": 17.93}, "sites": [["Ni", "2a", 0, 0, 0], ["Ni", "4e", 0, 0, 0.2033], ["Rh", "4e", 0, 0, 0.3972]], "relaxed_in": "r²SCAN", "starting_structure": "a calculated one from the Alexandria database"}, "values": {"mean_charges_e": {"Ni": 0.12, "Rh": -0.19}, "charges_of_unlike_sites_e": {"Ni1": 0.18, "Ni2": 0.09}, "mean_basin_volumes_Å3": {"Ni": 10.7, "Rh": 14.2}}, "ground_state": {"method": "r²SCAN", "program": "our DFT code", "energy_above_hull_meV_per_atom": 31, "magnetic_order": "ferromagnetic"}, "notes_on_the_results": {"notes": ["The remaining notes are on the crystal's structure and ground state.", "Another structure of this formula, one from Alexandria in space group Immm, lies 13 meV per atom below the crystal.", "The ground state leaves out spin–orbit coupling, which is strong on Rh, and can change or remove the moments, and with them the order and any gap."]}, "run_times": {"this_property": ["Our DFT code, r²SCAN single point with Bader charges (5 atoms, 1,600 k-points, spin-polarised): 29 s on 4 vCPUs (AMD EPYC)."]}}